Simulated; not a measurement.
{"formula": "MnPt5", "space_group": "C2/m", "property": "Bader charges", "method": {"name": "r²SCAN, with Bader's analysis of the density", "program": "our DFT code", "known_error": "In our tests on over 100 crystals, our DFT code's and VASP's mean charges of an element differed by 0.01 e in the median, and by about 0.3 e at most, in perchlorates, where our DFT code's match a calculation with all the electrons."}, "notes": ["Sites are numbered by element in the order of the structure's list, and are given only where an element's atoms differ by 0.05 e or more.", "A Bader charge is not an oxidation state: in a salt it's usually smaller, and in an alloy it also counts how the atoms share the space.", "Our own script averages the atoms' charges, and gives any maximum of the density on a bond between two like atoms of a non-metal or metalloid to those atoms.", "Electrons between the atoms, as in an electride, count as an atom's unless the density has a maximum there.", "The values leave out spin–orbit coupling.", "The remaining notes are on the crystal's structure and ground state.", "A non-collinear magnetic order, of which none was calculated, may be lower.", "r²SCAN can give a metal moments that are too large, or that the real one lacks, and can choose the wrong order."], "caution": "The crystal's structure or ground state is in some doubt; see the notes after the results.", "structure": {"cell": {"a": 4.793, "b": 8.395, "c": 4.792, "beta": 109.63}, "sites": [["Mn", "2a", 0, 0, 0], ["Pt", "2d", 0, 0.5, 0.5], ["Pt", "4g", 0, 0.3351, 0], ["Pt", "4h", 0, 0.1659, 0.5]], "relaxed_in": "r²SCAN", "starting_structure": "a calculated one from the Alexandria database"}, "values": {"mean_charges_e": {"Mn": 1.12, "Pt": -0.22}, "charges_of_unlike_sites_e": {"Pt1": -0.17, "Pt2": -0.28, "Pt3": -0.2}, "mean_basin_volumes_Å3": {"Mn": 9.7, "Pt": 16.2}}, "ground_state": {"method": "r²SCAN", "program": "our DFT code", "energy_above_hull_meV_per_atom": 42, "magnetic_order": "antiferromagnetic"}, "notes_on_the_results": {"notes": ["The remaining notes are on the crystal's structure and ground state.", "The crystal lies 42 meV per atom above another structure of this formula, one from Alexandria in space group Cmmm.", "In its magnetic order, a distortion shifts atoms by up to 0.02 Å, which is averaged out in the structure that is given."]}, "run_times": {"this_property": ["Our DFT code, r²SCAN single point with Bader charges (24 atoms, 288 k-points, spin-polarised): 3.8 min on 16 vCPUs (AMD EPYC)."]}}